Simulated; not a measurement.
{"formula": "AgGaTe2", "space_group": "I-42d", "property": "relaxed structure and ground state", "method": {"name": "vdW-DF-cx", "program": "VASP 6.6.1", "in_general": "The crystal is relaxed with density functional theory in VASP, a plane-wave PAW code, using vdW-DF-cx, a nonlocal van der Waals functional, with spin. DFT starts from a learned potential's guess (PET-MAD or PET-OMat) where that lies near the starting structure, and from the starting structure too where the guess goes far. A few collinear magnetic orders are tried wherever a moment survives, and the relaxation keeps the starting symmetry unless such an order lowers it. All this is at 0 K, for perfectly ordered crystals, without zero-point energy, spin–orbit coupling or a Hubbard U. VASP gives the energies, forces and stresses, and our own optimiser moves the atoms and the cell, with the stress corrected for the finite cutoff.", "caveats": ["Spin–orbit coupling, which is left out, may narrow or close this gap. In our tests on 257 tellurides, pooled over methods from PBE and r²SCAN to hybrids and G₀W₀, it took 0.2 eV off the gap in the median, and up to 0.6."]}, "structure": {"cell": {"a": 6.32, "c": 12.101}, "sites": [["Ag", "4a", 0, 0, 0], ["Ga", "4b", 0, 0, 0.5], ["Te", "8d", 0.264, 0.25, 0.125]], "relaxed_in": "vdW-DF-cx", "starting_structure": "a measured one from the Crystallography Open Database", "before_relaxation": {"space_group": "I-42d", "cell": {"a": 6.288, "c": 11.94}, "sites": [["Ag", "4a", 0, 0, 0], ["Ga", "4b", 0, 0, 0.5], ["Te", "8d", 0.26, 0.25, 0.125]]}}, "values": {"volume_Å3_per_atom": 30.21, "density_g_per_cm3": 5.95, "formation_energy_eV_per_atom": -0.186, "band_gap_eV": 0.23, "least_direct_gap_eV": 0.23, "magnetic_order": "none"}, "measured": ["Measured at an unlisted temperature: a = 6.288 Å and c = 11.940 Å (Hahn et al., Zeitschrift für anorganische und allgemeine Chemie, 1953; COD 1509354). The relaxed volume is 2.4% larger. In the measured cell, the relaxed fractional coordinates put every atom within 0.03 Å of its measured place."], "notes_on_the_results": {"notes": ["Relaxed AgGaTe₂: space group I-42d, 8 atoms in the primitive cell, 30.21 Å³ per atom, 5.95 g/cm³", "Neighbours: Ag has 4 Te at 2.75 Å [AgTe₄ tetrahedron]. Ga has 4 Te at 2.65 Å [GaTe₄ tetrahedron]. Te has 2 Ga at 2.65 Å and 2 Ag at 2.75 Å.", "Formation energy: −0.186 eV per atom, from fcc Ag (space group Fm-3m), α-Ga (space group Cmce) and trigonal Te (space group P3_121).", "Magnetism: no moments survive from a start with parallel spins.", "Band gap (vdW-DF-cx): 0.23 eV, direct, at Γ. Spin–orbit coupling, which is left out, may narrow or close this gap. In our tests on 257 tellurides, pooled over methods from PBE and r²SCAN to hybrids and G₀W₀, it took 0.2 eV off the gap in the median, and up to 0.6."]}, "run_times": {"this_calculation": ["VASP, vdW-DF-cx single point, 3 runs (8 atoms): from 34 s (16 k-points, spin-polarised, light settings) to 66 s (5×5×5 k-mesh) on 16 vCPUs, summing to 2.7 min.", "The learned potential PET-OMat, finite-difference Hessian to precondition DFT's relaxation (8 atoms): 9 s on 4 vCPUs (Intel Xeon).", "VASP, vdW-DF-cx relaxation (8 atoms, 36 k-points, 3 steps): 1.9 min on 16 vCPUs (AMD EPYC).", "VASP, vdW-DF-cx single point with band energies (8 atoms, 5×5×5 k-mesh, bands at 67 k-points): 1.9 min on 16 vCPUs (Intel Xeon).", "Together these used 1.7 vCPU-hours."]}}